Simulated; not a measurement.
{"formula": "Ga3AsTeSe2", "space_group": "Cm", "property": "phonon spectrum", "method": {"name": "harmonic phonons by finite displacements in r²SCAN+rVV10", "program": "The DFT code for the forces and phonopy 4.13 for the dynamical matrices, with our own scripts for the force constants, their interpolation and the sums", "known_error": "In our tests of r²SCAN on insulators without moments, the highest optical frequency at Γ, without any longitudinal shift, was typically 1.3% from the measured one (91 crystals) and the entropy at 298 K 1.2% (62), with nine in ten within about 6 and 4%, but one soft polar mode was 30% too low. Those tests had phonopy's usual interpolation, and not this one, which hasn't been tested against measurement. It's least sure for the softest sound waves, which it can make too stiff or too soft, and so for the displacements, above all in layers, chains or molecules."}, "notes": ["The force constants are from frozen waves at 6 distinct wavevectors, on a superlattice that is at least 7 Å across.", "The LO–TO splitting is from Born charges and ε∞ found by perturbation theory with r²SCAN.", "The optical frequencies at Γ are without the shift of the longitudinal modes.", "On a superlattice under 10 Å across the displacements may be off by 5% or more, since it has few of the long waves on which they rest.", "The sums over the modes are given whether or not the crystal survives to each temperature, and leave out anharmonicity and thermal expansion.", "An instability between the calculated wavevectors could be missed, as could a weak one to a uniform strain.", "The Debye temperature is that of a Debye spectrum with the same mean frequency, and can lie far from the usual one, which rests on the sound waves.", "Wavevectors q are in the reciprocal axes of the conventional cell.", "The values leave out spin–orbit coupling."], "caution": "The crystal's structure or ground state is in some doubt; see the notes after the results.", "structure": {"cell": {"a": 13.237, "b": 3.976, "c": 6.844, "beta": 98.49}, "sites": [["Ga", "2a", 0, 0, 0], ["Ga", "2a", 0.2351, 0, 0.7787], ["Ga", "2a", 0.4878, 0, 0.5057], ["As", "2a", 0.4241, 0, 0.8233], ["Te", "2a", 0.6863, 0, 0.53], ["Se", "2a", 0.1786, 0, 0.0853], ["Se", "2a", 0.9208, 0, 0.3093]], "relaxed_in": "r²SCAN+rVV10", "starting_structure": "a calculated one, made by putting other elements into a structure from the Materials Project or the Crystallography Open Database and relaxing it with the learned potential PET-OMat"}, "values": {"has_imaginary_modes": false, "highest_frequency_cm-1": 297, "optical_frequencies_at_gamma_cm-1": [44, 54, 62, 77, 85, 113, 141, 171, 181, 185, 197, 203, 229, 239, 247, 253, 279, 289], "highest_longitudinal_frequency_at_gamma_cm-1": 297, "frequencies_at_zone_boundary_cm-1": {"q = (0, 0, 1/2)": [37, 44, 48, 63, 66, 70, 73, 100, 113, 131, 153, 172, 180, 195, 213, 234, 239, 245, 260, 276, 297], "q = (1, 0, 0)": [38, 38, 41, 44, 51, 66, 75, 85, 92, 138, 173, 181, 192, 196, 207, 229, 246, 248, 255, 289, 297], "q = (1, 0, 1/2)": [40, 51, 51, 64, 70, 75, 83, 85, 105, 136, 155, 164, 180, 195, 219, 222, 246, 248, 260, 284, 297], "q = (1/2, 1/2, 1/2)": [48, 55, 66, 78, 80, 86, 92, 108, 110, 166, 173, 191, 196, 205, 214, 217, 225, 243, 254, 273, 284], "q = (1/2, 1/2, 0)": [60, 73, 77, 82, 87, 93, 102, 108, 113, 153, 165, 179, 191, 203, 208, 217, 232, 243, 250, 272, 284]}, "dispersion_cm-1": {"(ζ, 0, 0)": {"ζ = 0": [0, 0, 0, 44, 54, 62, 77, 85, 115, 144, 172, 181, 187, 197, 203, 231, 239, 247, 255, 287, 296], "ζ = 1/4*": [12, 13, 27, 44, 54, 61, 77, 83, 111, 145, 173, 181, 186, 197, 204, 231, 240, 247, 255, 288, 296], "ζ = 1/2*": [23, 24, 44, 49, 54, 57, 76, 77, 103, 145, 174, 181, 187, 197, 205, 230, 242, 248, 255, 289, 296], "ζ = 3/4*": [32, 33, 44, 48, 53, 64, 75, 79, 95, 141, 173, 181, 191, 196, 206, 229, 245, 248, 255, 289, 297], "ζ = 1": [38, 38, 41, 44, 51, 66, 75, 85, 92, 138, 173, 181, 192, 196, 207, 229, 246, 248, 255, 289, 297]}, "(0, ζ, 0)": {"ζ = 0": [0, 0, 0, 46, 54, 63, 77, 85, 113, 141, 171, 185, 186, 203, 207, 229, 239, 253, 263, 279, 289], "ζ = 1/4*": [36, 50, 61, 69, 73, 84, 95, 103, 118, 142, 166, 179, 191, 201, 209, 221, 233, 251, 255, 275, 285], "ζ = 1/2*": [62, 70, 76, 83, 89, 94, 102, 107, 114, 153, 165, 179, 191, 203, 207, 220, 229, 243, 251, 271, 284], "ζ = 3/4*": [48, 56, 69, 70, 73, 83, 88, 101, 111, 138, 164, 183, 190, 203, 206, 221, 240, 248, 254, 278, 289], "ζ = 1": [38, 38, 41, 44, 51, 66, 75, 85, 92, 138, 173, 181, 192, 196, 207, 229, 246, 248, 255, 289, 297]}, "(0, 0, ζ)": {"ζ = 0": [0, 0, 0, 44, 54, 62, 77, 85, 113, 141, 171, 181, 186, 197, 210, 235, 241, 247, 257, 280, 297], "ζ = 1/8*": [13, 14, 25, 46, 59, 62, 77, 83, 114, 140, 169, 180, 183, 196, 211, 235, 241, 247, 258, 279, 297], "ζ = 1/4*": [24, 28, 47, 48, 61, 71, 76, 80, 116, 136, 164, 178, 180, 196, 212, 234, 240, 246, 259, 278, 297], "ζ = 3/8*": [33, 38, 49, 61, 62, 72, 74, 90, 116, 132, 157, 174, 180, 195, 213, 234, 240, 246, 260, 277, 297], "ζ = 1/2": [37, 44, 48, 63, 66, 70, 73, 100, 113, 131, 153, 172, 180, 195, 213, 234, 239, 245, 260, 276, 297]}}, "density_of_states": {"bin_width_cm-1": 20, "percent_of_modes": [0, 2, 9, 14, 10, 7, 1, 3, 8, 8, 10, 7, 11, 4, 6]}, "mean_frequency_cm-1": 157, "mean_frequency_by_element_cm-1": {"Ga": 171, "As": 185, "Te": 117, "Se": 142}, "debye_temperature_of_the_mean_frequency_K": 301, "widest_gap_cm-1": 10, "branch_groups": [{"branches": 9, "range_cm-1": [0, 121], "kinetic_energy_percent": {"Ga": 37, "Se": 34, "Te": 19, "As": 10}}, {"branches": 10, "range_cm-1": [131, 263], "kinetic_energy_percent": {"Ga": 44, "Se": 23, "As": 19, "Te": 13}}, {"branches": 2, "range_cm-1": [271, 297], "kinetic_energy_percent": {"Ga": 59, "Se": 32}}], "zero_point_energy_meV_per_atom": 29.2, "vibrational_free_energy_meV_per_atom": {"50 K": 28, "100 K": 23, "200 K": 1, "298 K": -31, "600 K": -175, "1000 K": -425}, "vibrational_entropy_J_per_K_mol_atoms": {"50 K": 5.2, "100 K": 13.9, "200 K": 27.4, "298 K": 36.5, "600 K": 53.4, "1000 K": 66.1}, "isochoric_heat_capacity_J_per_K_mol_atoms": {"50 K": 8.7, "100 K": 16.4, "200 K": 22.0, "298 K": 23.5, "600 K": 24.6, "1000 K": 24.8}, "isochoric_specific_heat_at_298_K_J_per_g_K": 0.289, "mean_on_site_force_constant_N_per_m": {"Ga": 147, "As": 177, "Te": 129, "Se": 120}, "rms_displacement_along_one_axis_at_298_K_Å": {"Ga": 0.105, "As": 0.094, "Te": 0.103, "Se": 0.112}, "rms_displacement_along_one_axis_at_0_K_Å": {"Ga": 0.045, "As": 0.041, "Te": 0.039, "Se": 0.046}, "rms_displacement_by_axis_at_298_K_Å": {"Ga": {"a": 0.104, "b": 0.106, "c": 0.104}, "As": {"a": 0.093, "b": 0.096, "c": 0.093}, "Te": {"a": 0.1, "b": 0.101, "c": 0.108}, "Se": {"a": 0.105, "b": 0.13, "c": 0.099}}}, "ground_state": {"method": "r²SCAN+rVV10", "program": "dft", "energy_above_hull_meV_per_atom": 27, "magnetic_order": "none"}, "notes_on_the_results": {"notes": ["For the interpolation, each force constant, apart from the dipoles' part, which is summed by Ewald's method, is shared among its pair's periodic images, with weights that fall as the seventh power of their distance, and the shares are then adjusted to meet Born and Huang's conditions of rotational invariance and zero stress. That leaves the modes at the superlattice's own wavevectors as they were calculated.", "The zone's boundary is listed only where a wave doubles the cell. The softest mode there has 40% of its kinetic energy on Ga, 25% on Te, 18% on Se and 16% on As, and moves the atoms mostly along a.", "The dispersion's lines are in the reciprocal axes of the conventional cell, and run from Γ up to the wave that doubles the primitive cell. A point with * is interpolated, which is least sure for the lowest branches, and can make a real mode imaginary, or an imaginary one real. At ζ = 0 the longitudinal modes have their shift for that direction. On a superlattice under 10 Å across, a low mode with * can be off by half or more, as one was in our test of HfVGe.", "The remaining notes are on the crystal's structure and ground state.", "In r²SCAN+rVV10, a gap as narrow as this crystal's is often half the real one, or less."]}, "run_times": {"this_property": ["r²SCAN+rVV10 single point, 113 runs: from 15 s (7 atoms, 384 k-points) to 47 s (14 atoms, 192 k-points) on 16 vCPUs (AMD EPYC), summing to 58 min.", "r²SCAN DFPT permittivity and Born charges with their ground state (7 atoms, 240 k-points, further k-points of its own for the field's response): 51 s on 16 vCPUs (AMD EPYC).", "phonopy, phonon spectrum and thermal properties from given force constants (7 atoms): 2 s on 4 vCPUs (AMD EPYC).", "phonopy, phonon spectrum and thermal properties from given force constants (7 atoms): 7 s on 1 vCPU (Intel Xeon).", "phonopy, phonon density of states from given force constants (7 atoms): 3 s on 1 vCPU (Intel Xeon).", "phonopy, phonon dispersion from given force constants (7 atoms): 1 s on 1 vCPU (Intel Xeon).", "Together these used 16 vCPU-hours."]}}